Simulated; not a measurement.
{"formula": "PdIn2Sn2", "space_group": "I4_1/amd", "property": "electric field gradients and quadrupole couplings", "method": {"name": "r²SCAN", "program": "our DFT code", "known_error": "In our tests on 74 crystals, 83 quadrupole couplings of various elements lay typically 10% from the measured ones, and within 25% four times in five, though small ones can be far off."}, "notes": ["The gradients are for atoms at rest. Vzz is the tensor's principal value of largest size. A coupling is the size of eQVzz/h, for the isotope's tabulated quadrupole moment Q (Stone, IAEA, INDC(NDS)-0833, 2021).", "Spin–orbit coupling is left out, which can move the gradients at and beside In and Sn. In our tests it moved some heavy elements' by next to nothing, and Bi's in Bi₂Se₃ by over half.", "The gradient at Pd is what is left of large parts that cancel. In our repeats of gradients over 0.3 × 10²¹ V/m² that passed our other checks, our DFT code's and VASP's sizes differed by over a quarter at 3 of 36 sites of Pd and 12 of 55 of Pt.", "The remaining notes are on the crystal's structure and ground state.", "r²SCAN puts grey tin, the reference for Sn, about 0.1 eV per atom too far below white tin, the metal (against the real difference in Mehl et al., arXiv:2010.07168). So a metal's formation energy can be about 0.1 eV too high for each Sn atom, as our fit to measured intermetallics also finds, with a wide scatter. That changes its energy above the hull only where elemental Sn is a competing phase."], "caution": "Some of these results are doubtful; see the notes after them.", "structure": {"origin_choice": 2, "cell": {"a": 4.69, "c": 22.388}, "sites": [["Pd", "4a", 0, 0.75, 0.125], ["In", "8e", 0, 0.25, 0.0608], ["Sn", "8e", 0, 0.25, 0.2035]], "relaxed_in": "r²SCAN", "starting_structure": "a calculated one from the Alexandria database"}, "values": {"sites": {"Pd": {"Vzz_1e21_V_per_m2": -0.39, "asymmetry": 0.0, "isotope": "105Pd", "quadrupole_coupling_size_MHz": 6.22, "highest_NQR_line_MHz": 1.87}, "In": {"Vzz_1e21_V_per_m2": -14.1, "asymmetry": 0.36, "Vzz_axis": "at right angles to c", "isotope": "115In", "quadrupole_coupling_size_MHz": 263, "highest_NQR_line_MHz": 43.4}, "Sn": {"Vzz_1e21_V_per_m2": 7.37, "asymmetry": 0.16}}}, "ground_state": {"method": "r²SCAN", "program": "our DFT code", "energy_above_hull_meV_per_atom": 166, "magnetic_order": "none"}, "notes_on_the_results": {"notes": ["By Löwdin's projections, In's p orbital along the axis of Vzz holds 0.68 electrons, and the two across it 0.51 each on average. These counts move charge from anions to cations, so they compare only between sites with like neighbours, and to about 0.03 electron. In our tests an imbalance of under 0.2 electron followed the gradient poorly.", "At Pd and Sn, a coarser mesh of k-points may change the gradient by up to a quarter, or by 0.04 × 10²¹ V/m² where it is small."]}, "run_times": {"this_property": ["Our DFT code, r²SCAN single point with electric field gradients, 2 runs (10 atoms): 11 s (1,600 k-points) and 11 s (800 k-points) on 16 vCPUs.", "Our DFT code, r²SCAN single point (10 atoms, 512 k-points): 24 s on 4 vCPUs (AMD EPYC).", "Together these used 7.5 vCPU-minutes."]}}